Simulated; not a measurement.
{"formula": "Na3Y2NpS6", "space_group": "C2/m", "property": "Mössbauer parameters", "of": {"nucleus": "237Np"}, "method": {"name": "r²SCAN", "program": "dft", "known_error": "In our tests its isomer shifts missed 6 measured ones by 6 mm/s on average, of a range of 92."}, "notes": ["The parameters are for atoms at rest. They are calculated with harder PAW data than usual. Velocities are for the γ ray of 59.54 keV. The coupling is eQVzz, for the ground level's tabulated quadrupole moment Q of +3886 mb (Stone, IAEA, INDC(NDS)-0833, 2021).", "The isomer shift is against NpAl₂, from the density at the nucleus by a straight line that is fitted to the measured shifts of 6 sites. So few sites, of which only one is in a metal, make the known error itself unsure. The one of Np(VI) was missed by 16 mm/s when it was left out of the fit. We haven't compared this nucleus's calculated couplings with measured ones.", "Spin–orbit coupling is left out, which can move the gradients at and beside Np. In our tests it moved some heavy elements' by next to nothing, and Bi's in Bi₂Se₃ by over half.", "The gradients are those of the magnetic state, whose order, uneven filling of the orbitals or slight distortion can give a site a gradient or an asymmetry that the structure's symmetry forbids.", "The remaining notes are on the crystal's structure and ground state.", "A partly filled 5f shell has several states in r²SCAN, and a calculation can end in one that is up to 0.1 eV per atom above the lowest, with another gap and another ranking of the magnetic orders.", "The ground state's moments on neptunium are the spins alone, without the orbital moments that spin–orbit coupling brings. The real moments on neptunium, and their order, may be quite different, or they may vanish.", "r²SCAN puts the filled 5f levels of neptunium too high and the empty ones too low, so the real gap may be much wider than r²SCAN's.", "With spin–orbit coupling a gap in r²SCAN is usually too narrow, so it needn't be nearer the real one than the gap without.", "r²SCAN can choose the wrong magnetic order, or give one to a crystal that really has none."], "caution": "The crystal's structure or ground state is in some doubt; see the notes after the results.", "structure": {"cell": {"a": 6.965, "b": 12.051, "c": 7.017, "beta": 109.26}, "sites": [["Na", "2a", 0, 0, 0], ["Na", "4g", 0, 0.3329, 0], ["Y", "4h", 0, 0.1661, 0.5], ["Np", "2d", 0, 0.5, 0.5], ["S", "4i", 0.237, 0, 0.7309], ["S", "8j", 0.2469, 0.3302, 0.7297]], "relaxed_in": "r²SCAN", "starting_structure": "a calculated one from the Alexandria database"}, "values": {"sites": {"Np": {"isomer_shift_mm_per_s": 22, "quadrupole_coupling_mm_per_s": null}}}, "ground_state": {"method": "r²SCAN", "program": "dft", "energy_above_hull_meV_per_atom": 2, "magnetic_order": "antiferromagnetic"}, "notes_on_the_results": {"notes": ["At Np the calculation gives a quadrupole coupling eQVzz of +23.53 mm/s, from Vzz = +12.0 at 53° to its shortest bond (to S) and η = 0.14, with Vzz in 10²¹ V/m².", "No quadrupole coupling is given as a value, since the f shell may be partly filled, and this calculation can't be relied on for which of its orbitals are filled.", "No hyperfine field is given, since at Np it usually comes mostly from the 5f electrons' orbital moment, which needs spin–orbit coupling.", "The remaining notes are on the crystal's structure and ground state.", "The ground state's band edges weren't searched for again with spin–orbit coupling, so its gap with that may be too wide."]}, "run_times": {"this_property": ["r²SCAN single point with electric field gradients, with its SCF unconverged (48 atoms, 48 k-points, spin-polarised, 800 eV cutoff): 51 min on 32 vCPUs (Intel Xeon).", "r²SCAN single point with electric field gradients (48 atoms, 48 k-points, spin-polarised, 800 eV cutoff): 77 min on 32 vCPUs (Intel Xeon).", "Together these used 69 vCPU-hours."]}}